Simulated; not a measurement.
{"formula": "Sr5OS4", "space_group": "I4", "property": "Seebeck coefficient against doping and temperature", "of": {"carriers": "electrons"}, "method": {"name": "Boltzmann equation at a constant relaxation time, on r²SCAN's bands with spin–orbit coupling and without rVV10", "program": "The DFT code and BoltzTraP2 26.3.1", "known_error": "In our only tests with gaps over 1 eV in r²SCAN, on three oxides and TiCoSb, whose gaps reach 2.2 eV, it fell short of all 14 measured coefficients, typically by a third."}, "notes": ["BoltzTraP2 interpolated the bands from 255 k-points that symmetry leaves distinct, and misses further points near the edges by about 1 meV.", "Each mass is that of one parabolic band with as many electrons and the same conductivity or Seebeck coefficient.", "The values without an axis are for grains of all orientations side by side.", "While one sign of carrier conducts, the coefficient depends on how the relaxation time changes with energy, and not on its length. The second set of values has scattering in proportion to the density of states, which in doped crystals missed measurements by more, nearly always falling short, and sometimes had the wrong sign.", "The highest power factor is sought among the dopings of 10¹⁷ to 10²¹ per cm³ that give the coefficient the carriers' own sign, and leave the Fermi level within 0.5 eV of the gap.", "Doping only moves the Fermi level in the static crystal's bands, which is crude at 10²¹ per cm³. Phonon drag and polarons are left out, and whether the crystal can be so doped or so heated isn't calculated.", "The remaining notes are on the crystal's structure and ground state.", "The gap in r²SCAN+rVV10 is typically 20 to 30% too narrow, by our tests."], "values": {"net_doping_per_cm3": [1e+18, 1e+19, 1e+20, 1e+21], "seebeck_coefficient_microvolt_per_K": {"300 K": [-515, -319, -140, -27], "600 K": [-603, -406, -214, -60], "900 K": [-652, -454, -259, -90]}, "seebeck_coefficient_with_scattering_by_density_of_states_microvolt_per_K": {"300 K": [-459, -266, -104, -15], "600 K": [-554, -357, -171, -37], "900 K": [-606, -408, -215, -61]}, "seebeck_coefficient_by_axis_microvolt_per_K": {"a": {"300 K": [-518, -322, -141, -21], "600 K": [-603, -405, -212, -51], "900 K": [-648, -449, -254, -81]}, "c": {"300 K": [-510, -314, -138, -38], "600 K": [-604, -407, -217, -72], "900 K": [-659, -461, -267, -102]}}, "conductivity_over_relaxation_time_1e18_per_ohm_m_s": {"300 K": [0.056, 0.56, 5.6, 47], "600 K": [0.055, 0.54, 5.4, 46], "900 K": [0.052, 0.52, 5.1, 44]}, "conductivity_over_relaxation_time_by_axis_1e18_per_ohm_m_s": {"a": {"300 K": [0.053, 0.53, 5.3, 43], "600 K": [0.052, 0.52, 5.1, 41], "900 K": [0.049, 0.49, 4.8, 39]}, "c": {"300 K": [0.063, 0.63, 6.0, 56], "600 K": [0.06, 0.6, 5.9, 56], "900 K": [0.058, 0.58, 5.8, 55]}}, "fermi_level_above_the_conduction_band_bottom_eV": {"300 K": [-0.09, -0.02, 0.06, 0.29], "600 K": [-0.23, -0.11, 0.02, 0.29], "900 K": [-0.4, -0.22, -0.03, 0.27]}, "conductivity_mass_in_electron_masses": {"300 K": [0.5, 0.5, 0.51, 0.6], "600 K": [0.52, 0.52, 0.52, 0.62], "900 K": [0.54, 0.54, 0.55, 0.64]}, "seebeck_mass_in_electron_masses": {"300 K": [1.2, 1.2, 1.2, 0.91], "600 K": [1.2, 1.2, 1.2, 1.0], "900 K": [1.1, 1.1, 1.1, 1.1]}, "highest_power_factor_over_relaxation_time_1e10_W_per_m_K2_s": {"300 K": 11, "600 K": 28, "900 K": 44}, "doping_at_that_power_factor_per_cm3": {"300 K": 1e+20, "600 K": 2e+20, "900 K": 4e+20}, "seebeck_coefficient_at_that_power_factor_microvolt_per_K": {"300 K": -130, "600 K": -150, "900 K": -158}, "gap_of_these_bands_eV": 3.03}, "structure": {"cell": {"a": 9.22, "c": 5.959}, "sites": [["Sr", "2a", 0, 0, 0], ["Sr", "8c", 0.0906, 0.2784, 0.4559], ["O", "2a", 0, 0, 0.415], ["S", "8c", 0.0955, 0.2992, 0.9536]], "relaxed_in": "r²SCAN+rVV10", "starting_structure": "a calculated one from the Alexandria database"}, "ground_state": {"method": "r²SCAN+rVV10", "program": "dft", "energy_above_hull_meV_per_atom": 81, "magnetic_order": "none"}, "notes_on_the_results": {"notes": ["The bands have a gap of 3.03 eV, against a gap of 3.06 eV without spin–orbit coupling.", "Within 0.3 eV of their bottom, the conduction bands have minima at the zone-boundary point k = (0.5, 0.5, 0) (2 valleys) and at the zone-boundary point k = (1, 0, 0) (one valley, 0.01 eV higher). Here k is in the reciprocal axes of the conventional cell. Valleys with a barrier of under 15 meV between them count as one."]}, "run_times": {"this_property": ["r²SCAN single point, 2 runs (10 atoms): 9 s (45 k-points) and 12 s (160 k-points) on 4 vCPUs (AMD EPYC).", "r²SCAN single point with band energies, 3 runs (10 atoms, 45 k-points): from 9 s (bands at 13 k-points) to 15 s (bands at 42 k-points) on 4 vCPUs (AMD EPYC), summing to 37 s.", "r²SCAN+SOC single point with band energies, 3 runs (10 atoms, 45 k-points): from 7 s (bands at 28 k-points) to 74 s (bands at 140 k-points) on 16 vCPUs, summing to 2.5 min.", "BoltzTraP2, band interpolation and Boltzmann transport (10 atoms, 32 bands, 255 irreducible k-points): 5 s on 4 vCPUs (AMD EPYC).", "BoltzTraP2, band interpolation and search for valleys (10 atoms, 32 bands, 255 irreducible k-points): 2 s on 4 vCPUs (AMD EPYC).", "Together these used 44 vCPU-minutes."]}}